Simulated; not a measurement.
{"formula": "Cs8Ta6O19", "space_group": "I4/m", "property": "elastic stiffness", "method": {"name": "r²SCAN, from the stresses under strains of about 1% with the atoms relaxed, at 0 K", "program": "dft", "known_error": "In our tests of r²SCAN on semiconductors and insulators without moments, the bulk modulus was typically 6% from the measured one (167 crystals), and the shear modulus 4%, mostly too high (57)."}, "notes": ["The constants are the independent ones, in Voigt's notation, with x along a and y in the plane of a and b.", "The first three moduli are a polycrystal's, as Hill's means of Reuss's and Voigt's bounds, and they give the sound speeds and the Debye temperature. The hydrostatic bulk modulus is a single crystal's, in the limit of zero pressure. The minimum conductivity is Cahill's estimate of what vibrations alone would carry in the same solid fully disordered, at high temperature, and isn't the crystal's.", "An elastically stable crystal can still have unstable vibrations.", "The values leave out spin–orbit coupling.", "The remaining notes are on the crystal's structure and ground state.", "In a wide-gap oxide of Ti, V, Nb, Ta, Mo or W, the gap in r²SCAN is typically 0 to 15% below the measured edge of absorption, by our tests."], "structure": {"cell": {"a": 9.955, "c": 14.011}, "sites": [["Cs", "16i", 0.0819, 0.2842, 0.3511], ["Ta", "4e", 0, 0, 0.167], ["Ta", "8h", 0.108, 0.2125, 0], ["O", "2a", 0, 0, 0], ["O", "4e", 0, 0, 0.2966], ["O", "8h", 0.0826, 0.7377, 0], ["O", "8h", 0.2039, 0.3671, 0], ["O", "16i", 0.0913, 0.1745, 0.1395]], "relaxed_in": "r²SCAN", "starting_structure": "a measured one from the Crystallography Open Database"}, "values": {"bulk_modulus_GPa": 26.8, "shear_modulus_GPa": 8.4, "young_modulus_GPa": 22.9, "poisson_ratio": 0.36, "elastically_stable": true, "elastic_constants_GPa": {"C11": 38.0, "C12": 12.8, "C13": 26.5, "C33": 47.9, "C44": 7.9, "C66": 8.8, "C16": 2.2}, "density_g_per_cm3": 5.87, "hydrostatic_bulk_modulus_GPa": 25.3, "bulk_modulus_bounds_GPa": [25.3, 28.4], "shear_modulus_bounds_GPa": [8.0, 8.8], "universal_anisotropy_index": 0.59, "bulk_over_shear_modulus": 3.19, "young_moduli_along_x_y_z_GPa": [22.7, 22.7, 20.3], "linear_compressibilities_along_x_y_z_per_TPa": [20.8, 20.8, -2.14], "longitudinal_sound_speed_km_per_s": 2.55, "transverse_sound_speed_km_per_s": 1.2, "mean_sound_speed_km_per_s": 1.35, "debye_temperature_K": 145, "minimum_lattice_thermal_conductivity_W_per_m_K": 0.36}, "ground_state": {"method": "r²SCAN", "program": "dft", "energy_above_hull_meV_per_atom": 0, "magnetic_order": "none"}, "run_times": {"this_property": ["r²SCAN relaxation in a fixed cell for the elastic constants, 5 runs (33 atoms, 3×3×3 k-mesh): from 16 s (4 steps) to 40 s (6 steps) on 16 vCPUs (AMD EPYC), summing to 2.4 min."]}}